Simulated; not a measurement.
{"formula": "Pd4Au3Bi", "space_group": "I4/mmm", "property": "optical response and colour of a metal", "method": {"name": "r²SCAN", "program": "dft", "known_error": "In our tests on 21 metals, its reflectance near 633 nm missed the measured one by 4 percentage points in the median, but by 19 to 28 in copper, TiN and AuAl₂, and in an earlier test by 38 in VN."}, "notes": ["The spectrum is that of independent particles, without local fields or spin–orbit coupling. The free electrons' damping isn't calculated, but taken as 0.1 eV. The transitions between bands are smeared by 0.1 eV, and their lifetimes, which would smooth peaks and dips, are left out.", "A reflectance is a flat surface's at normal incidence, and the colour is that of its mirror reflection in daylight. They and ε are means over polarisations. The film is free-standing and has that mean ε, and the sunlight is AM1.5G. The sphere is far smaller than the wavelength, and a value for a range is a mean over photon energy.", "r²SCAN puts the filled d bands of Au too high, so any transitions from them begin too low, in a true metal by some tenths of an eV.", "The lowest plasmon is taken as the first energy at which ε₁ rises through zero with an ε₂ under 2, or under 5 if that zero is sharp."], "caution": "The crystal's structure or ground state is in some doubt; see the notes after the results.", "structure": {"cell": {"a": 4.806, "c": 11.886}, "sites": [["Pd", "8g", 0, 0.5, 0.1257], ["Au", "2a", 0, 0, 0], ["Au", "4e", 0, 0, 0.243], ["Bi", "2b", 0, 0, 0.5]], "relaxed_in": "r²SCAN", "starting_structure": "a calculated one from the Alexandria database"}, "values": {"unscreened_plasma_energy_of_free_electrons_eV": 5.14, "least_unscreened_plasma_energy_over_polarisations_eV": 4.38, "polarisation_of_plasmon_and_onset": "across c", "lowest_plasmon_eV": null, "interband_onset_eV": null, "reflectance_percent": {"450 nm": 53, "550 nm": 59, "633 nm": 62, "650 nm": 62}, "permittivity_at_633_nm": {"ε1": -6.7, "ε2": 19}, "interband_ε2": {"0.5 eV": 60, "0.75 eV": 55, "1 eV": 39, "1.25 eV": 30, "1.5 eV": 24, "2 eV": 19, "3 eV": 10, "5 eV": 6.9}, "plasmonic_quality_−ε1/ε2_at_633_nm": 0.35, "colour_CIELAB": {"L*": 82, "a*": -1, "b*": 6, "C*": 6}, "sunlight_absorbed_by_an_opaque_piece_percent": 36, "daylight_through_a_10_nm_film_percent": 26, "width_of_hyperbolic_range_eV": 0.0, "absorption_of_a_small_sphere_in_water_um2_per_um3": {"400 to 700 nm": 20, "700 to 1350 nm": 4.7}, "mean_interband_ε2_from_800_to_2500_nm": 42}, "ground_state": {"method": "r²SCAN", "program": "dft", "energy_above_hull_meV_per_atom": 15, "magnetic_order": "none"}, "notes_on_the_results": {"notes": ["The free electrons' plasma energy is 5.14 eV (5.5 across c and 4.4 along c). The plasmon is given for light polarised across c, where the crystal conducts best. That polarisation's ε₁ first rises through zero at 8.38 eV, but with an ε₂ of 3.1 that is too damped to count as a plasmon. With such a loss a zero counts only if its width is under a fifth of its energy, and this one's width is 6.08 eV. That polarisation has no plasmon up to 24 eV.", "For light polarised across c, the ε₂ of the transitions between bands is already over 1 at 0.3 eV, the lowest energy that is looked at, so no onset is given.", "At 633 nm, depending on the polarisation, it reflects 64% across c and 58% along c, a contrast of 6 points.", "The absorption of a small sphere of it in water has no strong, clear peak between 0.5 and 5 eV, but rises to 67 μm² per μm³ by 5 eV. The sphere's plasmon needs ε₁ near −3.5 and a small ε₂.", "From 3.82 eV to 4.07 eV, ε₁ is negative for one polarisation and positive for another. But to count as hyperbolic it has to be larger in size than ε₂ in both, and no such range is 0.05 eV wide. Within that stretch it comes nearest at 3.92 eV, where ε is −0.62 + 8.5i across c and 0.40 + 8.9i along c.", "The remaining notes are on the crystal's structure and ground state.", "The crystal's relaxation moved far from the starting structure."]}, "run_times": {"this_property": ["r²SCAN single point with independent-particle optics (8 atoms, 512 k-points, 138 bands, k·p interpolation between the k-points): 1.9 min on 4 vCPUs (AMD EPYC)."]}}